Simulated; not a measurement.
{"formula": "RbBaMnO4", "space_group": "Pnma", "property": "surface energy and band edges", "of": {"face": "(0 0 1)", "termination": "Ba, with 2 O at 0.33 Å beneath it as cut"}, "method": {"name": "r²SCAN+U (U = 1.7 eV on Mn) on a slab, with HSE06 for the band edges that are marked so", "program": "dft", "known_error": "Magnets with a gap are untested, and on ten faces of other crystals ionisation energies were on average 0.8 eV too low in r²SCAN and 0.4 eV off in HSE06, and up to 1.7 and 1.1 too low. No slab in those tests had a U."}, "notes": ["The slab was started in the crystal's magnetic order, and no other was tried at the face.", "The moments are sizes, for each element's outermost atoms, however deep those lie. Each is within a sphere whose radius is about 0.4 of its atom's shortest bond, so a change in that bond at the face changes the value by that alone.", "The cut breaks 12.9 Ba–O (2.72 to 2.86 Å) and 8.6 Rb–O (3.17 Å) bonds per nm², for the two new faces together.", "In the slab's middle, the orbitals that have a U started from the crystal's own filling. Near its faces they went on from a thinner slab's, which had started from that too. The free atoms were slightly shaken. The outer ions' other fillings weren't searched, and one may lie lower.", "The slab is bare and stoichiometric. A learned potential (PET-OMat) chose its cut and starting positions, from which r²SCAN+U relaxed it, with its middle held. A reconstruction may have been missed.", "The remaining notes are on the crystal's structure and ground state.", "In our tests on oxides, the gap in r²SCAN with a U missed measured ones by 0.5 eV on average, and was about as often too wide as too narrow.", "r²SCAN+U can choose the wrong magnetic order, or give one to a crystal that really has none."], "caution": "Some of these results are doubtful; see the notes after them.", "values": {"surface_energy_J_per_m2": 0.52, "ionisation_energy_eV": 3.66, "electron_affinity_eV": 1.57, "ionisation_energy_hse06_eV": 4.61, "electron_affinity_hse06_eV": 1.11, "gap_at_face_eV": 2.09, "tensile_surface_stress_averaged_over_directions_N_per_m": 0.0, "outer_atoms_move_out_from_slab_middle_A": {"Ba": -0.25}, "moment_within_spheres_of_topmost_atoms_μB": {"Mn": 1.52}, "their_moment_within_spheres_in_the_crystal_μB": {"Mn": 1.53}}, "structure": {"cell": {"a": 7.905, "b": 5.876, "c": 10.315}, "sites": [["Rb", "4c", 0.1547, 0.25, 0.0852], ["Ba", "4c", 0.4939, 0.25, 0.8075], ["Mn", "4c", 0.2303, 0.25, 0.4165], ["O", "4c", 0.0171, 0.25, 0.4204], ["O", "4c", 0.303, 0.25, 0.5714], ["O", "8d", 0.2039, 0.5122, 0.8392]], "relaxed_in": "r²SCAN+U (U = 1.7 eV on Mn)", "starting_structure": "a calculated one from the Materials Project", "slab": {"atoms": 56, "thickness_A": 20.6, "surface_cell": {"a": 5.88, "b": 7.91, "gamma": 90.0}}}, "ground_state": {"method": "r²SCAN+U", "program": "dft", "energy_above_hull_meV_per_atom": 0, "magnetic_order": "ferromagnetic", "kind_of_order_is_decided_in_this_method": false}, "notes_on_the_results": {"notes": ["In HSE06 the crystal and the slab may have their open shells in different states, so its band edges are less sure.", "The remaining notes are on the crystal's structure and ground state.", "The magnetic order is undecided, since the lowest states are too close to rank with confidence.", "The gap depends on the order: in r²SCAN+U and on the same k-points, another state, with opposed spins and no net moment, has a gap that is 0.11 eV wider."]}, "run_times": {"this_property": ["The learned potential PET-OMat, first guess at the structure, which DFT may not use (28 atoms): 11 s on 4 vCPUs (Intel Xeon).", "The learned potential PET-OMat, screening and relaxations of candidate slabs, 4 runs: from 1.8 min (at most 96 atoms, 1 face) to 9.5 min (at most 96 atoms, 11 faces) on 16 vCPUs (AMD EPYC), summing to 19 min.", "r²SCAN+U relaxation in a fixed cell, 9 runs (spin-polarised): from 72 s (28 atoms, 9 k-points, cell with vacuum, 6 steps) to 16 min (168 atoms, 4 k-points, cell with vacuum, 6 steps) on 16 vCPUs (Intel Xeon), summing to 40 min.", "r²SCAN+U single point, 12 runs (spin-polarised): from 19 s (28 atoms, 36 k-points) to 7.3 min (168 atoms, 4 k-points, cell with vacuum) on 16 vCPUs (Intel Xeon), summing to 23 min.", "r²SCAN+U single point with band energies, 3 runs (spin-polarised, cell with vacuum): from 5.0 min (56 atoms, 12 k-points, bands at 29 k-points) to 26 min (168 atoms, 4 k-points, bands at 14 k-points) on 16 vCPUs (Intel Xeon), summing to 44 min.", "r²SCAN+U single point with band energies (28 atoms, 18 k-points, bands at 1 k-point, spin-polarised): 50 s on 4 vCPUs (Intel Xeon).", "HSE06 single point with band energies (28 atoms, 18 k-points, bands at 3 k-points, spin-polarised): 80 s on 16 vCPUs (Intel Xeon).", "HSE06 single point (112 atoms, 2 k-points, spin-polarised, cell with vacuum): 2.5 h on 32 vCPUs (Intel Xeon).", "HSE06 single point, 2 runs (spin-polarised, cell with vacuum): 22 min (28 atoms, 6 k-points) and 97 min (56 atoms, 3 k-points) on 16 vCPUs (Intel Xeon).", "Together these used 147 vCPU-hours.", "These runs were for 3 cuts of its faces together."]}}